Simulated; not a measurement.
{"formula": "ScAlN2", "space_group": "Pmc2_1", "property": "point defect", "of": {"defect": "interstitial H"}, "method": {"name": "HSE06 supercell at one k-point, with the atoms held where r²SCAN left them after a search in PBEsol, and corrected for its size", "program": "VASP 6.6.1, with our DFT code for the band gap and the permittivities, and pydefect 0.10.1 for the correction", "known_error": "Hydrogen's levels were 0.09 eV from measured ones on average in eight semiconductors, though in wide gaps it came out deep where a shallow state is also seen."}, "notes": ["Charges from +1 to −1 were calculated, in a supercell of 64 atoms whose images lie 9.9 Å apart. There, at one mean-value k-point, away from Γ, VASP relaxed twelve defect structures with PBEsol, and then, with r²SCAN, the best at each charge that the defect held. A relaxation stops, often at its first step in the second functional, once it is predicted to gain under 4 meV more in the first or 8 meV in the second, and that gain is counted. One that runs out of steps may have up to 50 meV left. The size correction (after Kumagai and Oba) uses a static permittivity of 9.8 to 15.4 by axis.", "Only its likeliest places were calculated, so a lower one may have been missed. Only the nearest neighbours are listed, so longer bonds may be left out.", "The remaining notes are on the crystal's structure and ground state.", "The gap in r²SCAN is typically 20 to 30% too narrow, by our tests."], "caution": "Some of these results are doubtful; see the notes after them.", "values": {"host_band_gap_eV": 4.22, "stable_charges": [1, -1], "transition_levels": [{"charges": "+1/-1", "above_valence_band_eV": 2.46, "below_conduction_band_eV": 1.76}]}, "structure": {"cell": {"a": 3.323, "b": 5.904, "c": 4.952}, "sites": [["Sc", "2a", 0, 0.1755, 0], ["Al", "2b", 0.5, 0.3403, 0.4814], ["N", "2a", 0, 0.1831, 0.5643], ["N", "2b", 0.5, 0.3594, 0.1015]], "relaxed_in": "r²SCAN", "starting_structure": "an ordered model of a disordered alloy, made by putting other elements into a structure from the Materials Project or the Crystallography Open Database and relaxing it with the learned potential PET-OMat"}, "ground_state": {"method": "r²SCAN", "program": "our DFT code", "energy_above_hull_meV_per_atom": 197, "magnetic_order": "none"}, "notes_on_the_results": {"notes": ["VASP then ran HSE06 on four of the defect's structures and on the perfect cell, with the atoms held. Those are the states that were stable in r²SCAN or might become so, and the hybrid hasn't tested any other charge. The valence-band top is the perfect cell's highest level, moved by r²SCAN's step from its k-point to the true top, and the gap of 4.2 eV is HSE06's by our DFT code.", "As the Fermi level rises through the gap, the defect's charge goes from +1 to −1. (+1/−1) lies 2.46 eV above the valence-band top and 1.76 eV below the conduction-band bottom. It takes more than one electron at once (negative U), and there the charge 0 lies 1.13 eV higher.", "Counting from the valence-band top, the study from r²SCAN's energies, in the same gap, has (+1/−1) at 2.41 eV.", "At a charge of +1, it has 1 N at 1.06 Å. At a charge of −1, it has 4 Sc at 2.08 to 2.38 Å, 1 Al at 2.11 Å and 5 N at 2.43 Å.", "HSE06 often makes so wide a gap too narrow, by a few tenths of an eV or, in the widest, by over 2 eV, so levels may lie further from one edge or both than is given, and one just inside the true gap may be missed.", "The remaining notes are on the crystal's structure and ground state.", "Another structure of this formula, one from the Materials Project in space group Pna2_1, lies 20 meV per atom below the crystal."]}, "run_times": {"this_property": ["Our DFT code, r²SCAN single point (8 atoms, 90 k-points): 6 s on 4 vCPUs (Intel Xeon).", "Our DFT code, HSE06 single point with band energies (8 atoms, 64 k-points, bands at 2 k-points): 16 s on 16 vCPUs (AMD EPYC).", "Our DFT code, r²SCAN single point with band energies (8 atoms, 250 k-points, bands at 4 k-points): 10 s on 4 vCPUs (Intel Xeon).", "Our DFT code, r²SCAN DFPT Γ-point phonons, permittivity and Born charges with their ground state (8 atoms, 90 k-points, further k-points of its own for the field's response): 10 s on 16 vCPUs (AMD EPYC).", "pydefect, finite-size charge corrections, 18 runs: 2 to 3 s each on 4 vCPUs, summing to 43 s.", "Its runs, timed or not, include those on the perfect crystal, and the semilocal search for the defect's structures."]}}